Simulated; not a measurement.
{"formula": "KBa2AcO4", "space_group": "P2/m", "property": "effective masses", "method": {"name": "r²SCAN without spin–orbit coupling or phonons, as the bare bands' conductivity masses, averaged over each edge's carriers at 300 K", "program": "The DFT code and BoltzTraP2 26.3.1", "known_error": "In our tests against HSE06 with spin–orbit coupling, r²SCAN's mean masses were 8% off for the electrons of 12 semiconductors and 13% off for the holes of nine, which were mostly too light."}, "notes": ["A carrier's mass is the harmonic mean over directions.", "The distance to the next band is the least at one k-point, among the states within 0.1 eV of the edge.", "Spin–orbit coupling on its heavy atoms can change the masses markedly.", "Coordinates of k are in the reciprocal axes of the conventional cell.", "The remaining notes are on the crystal's structure and ground state.", "The gap in r²SCAN is typically 20 to 30% too narrow, by our tests."], "caution": "Some of these results are doubtful; see the notes after them.", "values": {"electron_mass_mₑ": 0.58, "electron_masses_by_direction_mₑ": {"along b": 0.43, "along [101]": 0.43, "along [10−1]": 2.0}, "electron_density_of_states_mass_mₑ": 0.71, "effective_density_of_conduction_states_at_300_K_per_cm3": 1.5e+19, "conduction_bottom_at": "Γ", "distance_to_the_next_conduction_band_eV": 1.51, "hole_mass_mₑ": 1.2, "hole_masses_by_direction_mₑ": {"at 3° from [10−1]": 0.44, "along b": 5.5, "at 4° from [101]": 6.4}, "hole_density_of_states_mass_mₑ": 3.0, "effective_density_of_valence_states_at_300_K_per_cm3": 1.3e+20, "valence_top_at": "Γ", "distance_to_the_next_valence_band_eV": 0.02}, "structure": {"cell": {"a": 6.609, "b": 3.892, "c": 6.652, "beta": 108.37}, "sites": [["K", "1a", 0, 0, 0], ["Ba", "1f", 0, 0.5, 0.5], ["Ba", "1g", 0.5, 0, 0.5], ["Ac", "1e", 0.5, 0.5, 0], ["O", "2m", 0.2717, 0, 0.7665], ["O", "2n", 0.2805, 0.5, 0.2501]], "relaxed_in": "r²SCAN", "starting_structure": "a calculated one from the Alexandria database"}, "ground_state": {"method": "r²SCAN", "program": "dft", "energy_above_hull_meV_per_atom": 61, "magnetic_order": "none"}, "notes_on_the_results": {"notes": ["With spin–orbit coupling the valence top is at the zone-boundary point k = (0.5, 0.5, −0.5), so the holes' masses may differ from these."]}, "run_times": {"this_property": ["r²SCAN single point with band energies (8 atoms, 54 k-points, bands at 99 k-points): 17 s on 4 vCPUs (Intel Xeon).", "r²SCAN single point with band energies, 4 runs (8 atoms, 54 k-points): from 11 s (bands at 294 k-points) to 16 s (bands at 320 k-points) on 16 vCPUs (Intel Xeon), summing to 54 s.", "BoltzTraP2, band interpolation and Boltzmann transport (8 atoms, 4 bands, 619 irreducible k-points): 9 s on 4 vCPUs (AMD EPYC).", "Together these used 16 vCPU-minutes."]}}